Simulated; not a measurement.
{"formula": "Mg6SnO8", "space_group": "Fm-3m", "property": "point defect", "of": {"defect": "Mg vacancy"}, "method": {"name": "r²SCAN supercell at one k-point, searched from several starting structures in PBEsol, corrected for its size, and set against HSE06's band edges", "program": "VASP 6.6.1, with our DFT code for the band edges and the permittivity, and pydefect 0.10.1 for the correction", "known_error": "This sort of defect wasn't checked systematically, but donors' levels deeper than 0.1 eV were 0.4 eV from measured ones on average, and anion vacancies' 0.6 eV, and localised holes were up to 0.8 eV too deep; formation energies were 0.5 eV off for Schottky and Frenkel pairs, nearly all in halides, and a like calculation of neutral oxygen vacancies was 0.8 eV off."}, "notes": ["At a charge of 0 or above, the vacancy's holes can bond the anions around it in many ways. So further starting structures brought those anions together, or moved one towards the empty site. The most promising new structures, if any, were also relaxed in r²SCAN, and count where it finds them clearly lower. A still lower one isn't ruled out.", "Each charge's spin was chosen at a k-point that splits degenerate levels, and in PBEsol unless another came close there, so a higher one may be the true one. Only the nearest neighbours are listed, so longer bonds may be left out. HSE06 often makes so wide a gap too narrow, by a few tenths of an eV or, in the widest, by over 2 eV, so levels may lie further from one edge or both than is given, and one just inside the true gap may be missed. The edges' error also passes into the formation energies of charged states, and of those with a shallow or localised carrier.", "The remaining notes are on the crystal's structure and ground state.", "The gap in r²SCAN is typically 20 to 30% too narrow, by our tests."], "caution": "Some of these results are doubtful; see the notes after them.", "values": {"host_band_gap_eV": 5.57, "stable_charges": null, "transition_levels": [{"charges": "0/-1", "above_valence_band_eV": null, "below_conduction_band_eV": null}, {"charges": "-1/-2", "above_valence_band_eV": 2.01, "below_conduction_band_eV": 3.56, "kind": "hole localised at the defect"}], "formation_energy_with_fermi_level_at_valence_band_top_eV": {"+2": 3.55, "0": null, "-1": 4.81, "-2": 6.82}, "formation_energy_with_fermi_level_in_mid_gap_eV": 1.25, "growth_for_these_energies": {"favours_the_defect": "most", "chemical_potentials_from_elements_at_0_K_eV": {"Mg": -4.85}, "in_equilibrium_with": ["the phases into which the crystal would decompose, in its place", "O₂ gas at 1000 K and 1 bar", "solid MgO from the Materials Project"]}, "opposite_growth": {"chemical_potentials_from_elements_at_0_K_eV": {"Mg": -3.1}, "in_equilibrium_with": ["the phases into which the crystal would decompose, in its place", "elemental Sn", "solid MgO from the Materials Project", "solid Mg₂SnO₄ from Alexandria"], "adds_to_formation_energy_eV": 1.74}, "unpaired_electrons": {"-1": 1, "-2": 0}, "capture_of_a_carrier": {"charge_before": -1, "captures": "electron", "zero_phonon_line_eV": 3.56, "relaxation_energy_eV": 1.27, "mean_phonon_energy_meV": 61, "huang_rhys_factor": 20.9, "classical_barrier_to_nonradiative_capture_eV": 1.04, "emission_peak_if_radiative_eV": 2.29, "emission_width_at_300_K_eV": 0.72}}, "structure": {"cell": {"a": 8.537}, "sites": [["Mg", "24d", 0, 0.25, 0.25], ["Sn", "4a", 0, 0, 0], ["O", "8c", 0.25, 0.25, 0.25], ["O", "24e", 0.2391, 0, 0]], "relaxed_in": "r²SCAN", "starting_structure": "a guess, made by putting other elements into a known structure and scaling its cell"}, "ground_state": {"method": "r²SCAN", "program": "our DFT code", "energy_above_hull_meV_per_atom": 64, "magnetic_order": "none"}, "notes_on_the_results": {"notes": ["The perfect crystal gains by a distortion that a defect or a carrier set off in another calculation, so it is probably unstable at 0 K, and these numbers are for the undistorted form.", "Charges from +4 to −2 were calculated, in a supercell of 90 atoms whose images lie 10.5 Å apart. There, at one mean-value k-point, away from Γ, VASP relaxed 38 defect structures with PBEsol, and then, with r²SCAN, the best at each charge that the defect held. A relaxation stops, often at its first step in the second functional, once it is predicted to gain under 4 meV more in the first or 8 meV in the second, and that gain is counted. One that runs out of steps may have up to 50 meV left. The size correction (after Kumagai and Oba) uses a static permittivity of 9.7.", "Aligned by the mean electrostatic potential, HSE06's valence-band top lies 0.78 eV below r²SCAN's, and its conduction-band bottom 0.13 eV above r²SCAN's, whose gap is 4.66 eV with the supercell's settings. These values leave out spin–orbit coupling, which hardly changes the ground state's gap. Unless it is said below, a deep level stays put while those edges move, so its depth changes by that edge's shift.", "The level (0/−1) isn't given: a further hole may well be held like the one before it, but this method can't show how deeply. At the level (−1/−2) the hole is localised on a single O (one with 3 Mg and 1 Sn neighbours). Its energy is taken from the orbital that it empties, in the distorted cell with that orbital filled, since r²SCAN would spread it out, and moves with the valence-band top from r²SCAN to HSE06.", "At a charge of −2, its 6 nearest O (at first 2.14 Å away) move about 0.15 Å outwards. At a charge of +2, with two unpaired electrons and 70% of the atoms' spin on two O, one O atom nearby moves 1.6 Å, and then has 1 O at 1.30 Å. At a charge of −1 the defect has the localised hole. 68% of its orbital is on one O, with 20% on another O nearby. The first O's 3 bonds to Mg, of 2.00 to 2.07 Å, lengthen by between 0.04 and 0.14 Å, and its bond to Sn, of 2.01 Å, lengthens by 0.07 Å.", "These energies put the crystal 64 meV per atom above its competing phases of other formulas, so it is taken as level with them, which narrows the chemical potentials' range or fixes them.", "At a charge of −1 the defect can capture an electron from the conduction-band bottom, which frees 3.56 eV. The atoms then move, by 1.9 amu^½ Å in mass-weighted distance, and give 1.27 eV to phonons, so the emission peaks at 2.29 eV. Of that relaxation, 0.39 eV is the correction for the cell's size, mostly for the ions' polarisation beyond it. The motion and its forces are only those within the cell. By the forces that set off that motion, the phonons' mean energy is 61 meV, and so the Huang–Rhys factor is 21. That makes the band 0.65 eV wide at half its height in the cold, and 0.72 eV at 300 K. The two states' parabolas cross 1.0 eV up, which is the classical barrier to capture without light. Any error in HSE06's gap passes into these energies. Stiff modes rule the phonons' mean energy, so the Huang–Rhys factor is a lower bound. In our tests in GaN, this method's emission peaks were 0.15 to 0.9 eV too low.", "These further numbers aren't settled. By r²SCAN's own states, at +4, +3, +2, +1, 0, −1 and −2, without the trapped one, the metastable (0/−1) lies 0.56 eV above the valence-band top, and (+1/−2) lies 0.89 eV above the valence-band top. A carrier in a wide orbital is counted from its band edge there, and moves with it from r²SCAN to HSE06. The energy of so spread a hole depends on the cell. At its one k-point, the perfect crystal's highest filled level lies 0.11 eV below the valence-band top.", "By this method a hole also traps itself in the perfect crystal, by 0.51 eV, so no more than the rest of its depth binds it to the defect. Whether a charge more positive than 0 is stable isn't known, since that turns on an energy that this method can't give.", "These numbers aren't settled, and are only for information. The charges that came out stable are +2, −1 and −2. With the Fermi level at the valence-band top, the formation energy came out at 3.96 eV at a charge of +3, 4.14 eV at +1 and 4.56 eV or less at 0. A bound isn't a run's energy, but that of the next charge with a weakly bound carrier added. Counted from the valence-band top, the runs put the level (+2/−1) at 0.42 eV.", "O₂ is taken as no richer than at 1000 K and 1 bar, and all else is at 0 K. With the Fermi level less than 2.16 eV below the conduction-band bottom its energy is below zero, so it would form until it had pushed the Fermi level back. No growth is in equilibrium with so unstable a crystal. Its own atoms' chemical potentials are on average 0.06 eV higher than those that are used, and one element's may be many times that, which would shift the formation energies, but not the levels."]}, "run_times": {"this_property": ["Our DFT code, HSE06 single point with band energies (15 atoms, 3×3×3 k-mesh, bands at 1 k-point): 12 s on 16 vCPUs (AMD EPYC).", "Our DFT code, r²SCAN single point with band energies (15 atoms, 5×5×5 k-mesh, bands at 4 k-points): 4 s on 4 vCPUs (AMD EPYC).", "Our DFT code, r²SCAN DFPT Γ-point phonons, permittivity and Born charges with their ground state (15 atoms, 4×4×4 k-mesh, further k-points of its own for the field's response): 16 s on 16 vCPUs (AMD EPYC).", "pydefect, finite-size charge corrections, 44 runs: 2 to 5 s each on 4 vCPUs (AMD EPYC), summing to 1.8 min.", "Its runs, timed or not, include those on the perfect crystal, and any on an element, but not those behind its hull of competing phases."]}}